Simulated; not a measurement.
{"formula": "RbAsO2", "space_group": "Pbcm", "property": "large polarons", "method": {"name": "r²SCAN, by Fröhlich's model and Feynman's solution of it, from the band masses, the Born charges and the vibrations at Γ", "program": "dft", "known_error": "In our tests on six simple semiconductors and halides, the electrons' coupling lay within 20% of the value that follows from measurements in five (listed by Devreese, arXiv:cond-mat/0004497) and was half of it in CuCl (whose measured phonon we took from memory), and holes, edges of d or f bands and compounds of Pb, Bi or Po weren't tested."}, "notes": ["Spin–orbit coupling is left out. Where an edge is made of the levels of As, other than s levels, it can change that carrier's mass severalfold, and the other values change with the mass.", "Masses are in electron masses, at the polar phonons' energy from each band edge, and α is the Fröhlich coupling. The model leaves out short-range forces, which can trap a carrier whatever its α.", "Here k is in the reciprocal vectors of the cell that is given.", "The remaining notes are on the crystal's structure and ground state.", "The gap in r²SCAN is typically 20 to 30% too narrow, by our tests."], "values": {"electron_frohlich_coupling": 6.78, "electron_polaron_binding_meV": null, "electron_polaron_mass_m_e": null, "hole_frohlich_coupling": 7.29, "hole_polaron_binding_meV": null, "hole_polaron_mass_m_e": null, "mean_longitudinal_polar_phonon_meV": 43}, "structure": {"cell": {"a": 7.433, "b": 7.807, "c": 5.486}, "sites": [["Rb", "4d", 0.139, 0.1011, 0.25], ["As", "4d", 0.3494, 0.6357, 0.25], ["O", "4c", 0.7688, 0.25, 0], ["O", "4d", 0.2236, 0.4558, 0.25]], "relaxed_in": "r²SCAN", "starting_structure": "a measured one from the Crystallography Open Database"}, "ground_state": {"method": "r²SCAN", "program": "dft", "energy_above_hull_meV_per_atom": 0, "magnetic_order": "none"}, "notes_on_the_results": {"notes": ["ε∞ is 2.96 and ε₀ is 6.53, and 1/ε∞ − 1/ε₀, as a mean over directions, is 0.183. The longitudinal polar modes that screen most lie between 14 and 86 meV. One mean stands for them only roughly.", "Electrons, at the zone-boundary point k = (0, 0, 0.5): the conductivity mass is 3.2, and α uses ⟨√m⟩² = 3.7, over 2 bands. Summed over the polar modes, α is 6.78, and with a mean phonon of 41 meV the length √(ħ/2mω) is 5.0 Å. The polaron is bound by 318 meV, and its mass is 260. With the band's anisotropy, the coupling is taken to add to the polaron's mass as α = 9.42 would in a round band. The bands' mixing, which is left out, would make the polaron heavier. By direction and band, the masses run from about 1.1 to 32 or more, so one mass stands for them only roughly. The polaron's binding and mass count as no value, since so strongly coupled a carrier may well trap itself and hop, which a large polaron's model doesn't describe. Another valley at the zone-boundary point k = (0.5, 0, 0), 0.10 eV further from the gap, is left out.", "Holes, at the zone-boundary point k = (0.5, 0, 0.5): the conductivity mass is 4.3, and α uses ⟨√m⟩² = 4.4, over 2 bands. Summed over the polar modes, α is 7.29, and with a mean phonon of 43 meV the length √(ħ/2mω) is 4.5 Å. The polaron is bound by 367 meV, and its mass is 140. With the band's anisotropy, the coupling is taken to add to the polaron's mass as α = 8.07 would in a round band. The bands' mixing, which is left out, would make the polaron heavier. By direction and band, the masses run from about 2.2 to 11 or more, so one mass stands for them only roughly. The polaron's binding and mass count as no value, since so strongly coupled a carrier may well trap itself and hop, which a large polaron's model doesn't describe."]}, "run_times": {"this_property": ["r²SCAN DFPT Γ-point phonons, permittivity and Born charges with their ground state (16 atoms, 45 k-points, further k-points of its own for the field's response): 24 s on 16 vCPUs (AMD EPYC).", "r²SCAN single point with band energies, 2 runs (16 atoms, 45 k-points, bands at 56 k-points): 8 to 9 s each on 16 vCPUs (AMD EPYC).", "r²SCAN single point with band energies, 3 runs (16 atoms, 45 k-points, bands at 4 k-points): 9 to 13 s each on 4 vCPUs (AMD EPYC), summing to 34 s.", "Together these used 13 vCPU-minutes."]}}